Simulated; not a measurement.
{"formula": "GdCu2Zn3", "space_group": "P6/mmm", "property": "electric field gradients and quadrupole couplings", "method": {"name": "r²SCAN", "program": "dft", "known_error": "In our tests on 74 crystals, none a known magnet or with a U, 83 quadrupole couplings lay typically 10% from the measured ones, but small ones can be far off, and in four salts with nearly degenerate d orbitals Fe's Mössbauer splittings were mostly 1.6 to 3 times too large."}, "notes": ["The gradients are for atoms at rest. Vzz is the tensor's principal value of largest size. A coupling is the size of eQVzz/h, for the isotope's tabulated quadrupole moment Q (Stone, IAEA, INDC(NDS)-0833, 2021).", "Spin–orbit coupling is left out, which can move the gradients at and beside Gd. In our tests it moved some heavy elements' by next to nothing, and Bi's in Bi₂Se₃ by over half.", "The gradient at Gd is less sure than the known error says: in our tests on three metals, Gd's was 0.4 to 1.6 times the measured one.", "The remaining notes are on the crystal's structure and ground state.", "r²SCAN can choose the wrong magnetic order in a metal."], "caution": "Some of these results are doubtful; see the notes after them.", "structure": {"cell": {"a": 5.141, "c": 4.146}, "sites": [["Gd", "1a", 0, 0, 0], ["Cu", "2c", "1/3", "2/3", 0], ["Zn", "3g", 0.5, 0, 0.5]], "relaxed_in": "r²SCAN", "starting_structure": "a calculated one from the Open Quantum Materials Database"}, "values": {"sites": {"Gd": {"Vzz_1e21_V_per_m2": 6.1, "asymmetry": 0.01, "isotope": "155Gd", "quadrupole_coupling_size_MHz": 187, "highest_NQR_line_MHz": 93.6}, "Cu": {"Vzz_1e21_V_per_m2": -2.33, "asymmetry": 0.06, "Vzz_axis": "along c", "isotope": "63Cu", "quadrupole_coupling_size_MHz": 12.4, "highest_NQR_line_MHz": 6.19}, "Zn": {"Vzz_1e21_V_per_m2": -3.5, "asymmetry": 0.69, "isotope": "67Zn", "quadrupole_coupling_size_MHz": 10.3, "highest_NQR_line_MHz": 2.87}}}, "ground_state": {"method": "r²SCAN", "program": "dft", "energy_above_hull_meV_per_atom": 0, "magnetic_order": "antiferromagnetic"}, "notes_on_the_results": {"notes": ["By Löwdin's projections, Cu's d orbitals hold 9.76 electrons, and dxy + dx²−y² − (dxz + dyz)/2 − dz² is 0.00, with z along the axis of Vzz. These counts move charge from anions to cations, so they compare only between sites with like neighbours, and to about 0.03 electron. A positive imbalance makes Vzz more positive, but uneven p orbitals, which aren't counted, often outweigh it.", "At Gd and Zn, a coarser mesh of k-points may change the gradient by up to a quarter, or by 0.04 × 10²¹ V/m² where it is small.", "The gradients are those of the magnetic state, whose order, uneven filling of the orbitals or slight distortion can give a site a gradient or an asymmetry that the structure's symmetry forbids. Where it makes a site's atoms differ, the largest is given. Vzz runs from −3.50 to −3.34 at Zn. An NQR line leaves out the hyperfine field of that order, which would split it.", "The remaining notes are on the crystal's structure and ground state.", "A non-collinear magnetic order, of which none was calculated, is likely to be lower."]}, "run_times": {"this_property": ["r²SCAN single point with electric field gradients, 2 runs (12 atoms, spin-polarised): 46 s (448 k-points) and 68 s (990 k-points) on 16 vCPUs (Intel Xeon).", "r²SCAN single point (12 atoms, 600 k-points, spin-polarised): 80 s on 16 vCPUs (Intel Xeon).", "Together these used 52 vCPU-minutes."]}}